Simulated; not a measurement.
{"formula": "TlPuSe4", "space_group": "P4/nbm", "property": "Bader charges", "method": {"name": "r²SCAN+rVV10, with Bader's analysis of the density", "program": "our DFT code", "known_error": "In our tests on over 100 crystals, our DFT code's and VASP's mean charges of an element differed by 0.01 e in the median, and by about 0.3 e at most, in perchlorates, where our DFT code's match a calculation with all the electrons."}, "notes": ["A Bader charge is not an oxidation state: in a salt it's usually smaller, and in an alloy it also counts how the atoms share the space.", "Our own script averages the atoms' charges, and gives any maximum of the density on a bond between two like atoms of a non-metal or metalloid to those atoms.", "The values leave out spin–orbit coupling.", "The remaining notes are on the crystal's structure and ground state.", "A partly filled 5f shell has several states in r²SCAN, and a calculation can end in one that is up to 0.1 eV per atom above the lowest, with another gap and another ranking of the magnetic orders.", "r²SCAN puts the filled 5f levels of plutonium too high and the empty ones too low, so the real gap may be much wider than r²SCAN's.", "The ground state's band edges weren't searched for again with spin–orbit coupling, so its gap with that may be too wide. The ground state's two gaps alone don't show whether spin–orbit coupling has inverted the bands.", "With spin–orbit coupling a gap in r²SCAN+rVV10 is usually too narrow, unless the bands are inverted, so it needn't be nearer the real one than the gap without.", "r²SCAN+rVV10 can choose the wrong magnetic order, or give one to a crystal that really has none."], "caution": "The crystal's structure or ground state is in some doubt; see the notes after the results.", "structure": {"origin_choice": 2, "cell": {"a": 6.286, "c": 8.224}, "sites": [["Tl", "2a", 0.25, 0.25, 0], ["Pu", "2b", 0.25, 0.25, 0.5], ["Se", "8m", 0.1151, 0.8849, 0.2882]], "relaxed_in": "r²SCAN+rVV10", "starting_structure": "a calculated one from the Alexandria database"}, "values": {"mean_charges_e": {"Tl": 0.58, "Pu": 1.7, "Se": -0.57}, "mean_basin_volumes_Å3": {"Tl": 31.3, "Pu": 20.4, "Se": 27.7}}, "ground_state": {"method": "r²SCAN+rVV10", "program": "our DFT code", "energy_above_hull_meV_per_atom": 21, "magnetic_order": "antiferromagnetic", "kind_of_order_is_decided_in_this_method": false}, "notes_on_the_results": {"notes": ["The remaining notes are on the crystal's structure and ground state.", "The ground state's moments on plutonium are the spins alone, without the orbital moments that spin–orbit coupling brings. The real moments on plutonium, and their order, may be quite different, or they may vanish.", "The magnetic order is undecided, since the states that were compared may fill their orbitals differently."]}, "run_times": {"this_property": ["Our DFT code, r²SCAN+rVV10 single point with Bader charges (24 atoms, 72 k-points, spin-polarised): 2.0 min on 16 vCPUs (Intel Xeon)."]}}